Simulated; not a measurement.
{"formula": "LaAu2Zn", "space_group": "Cmcm", "property": "electric field gradients and quadrupole couplings", "method": {"name": "r²SCAN", "program": "dft", "known_error": "These runs use's own PAW data, which differ from the ground state's."}, "notes": ["The gradients are for atoms at rest. Vzz is the tensor's principal value of largest size. A coupling is the size of eQVzz/h, for the isotope's tabulated quadrupole moment Q (Stone, IAEA, INDC(NDS)-0833, 2021). A site's number counts its element's sites in the structure's order.", "Spin–orbit coupling is left out, which can move the gradients at and beside Au. In our tests it moved some heavy elements' by next to nothing, and Bi's in Bi₂Se₃ by over half."], "caution": "Some of these results are doubtful; see the notes after them.", "structure": {"cell": {"a": 4.009, "b": 19.015, "c": 4.648}, "sites": [["La", "4c", 0, 0.101, 0.25], ["Au", "4c", 0, 0.4594, 0.25], ["Au", "4c", 0, 0.7376, 0.25], ["Zn", "4c", 0, 0.3253, 0.25]], "relaxed_in": "r²SCAN", "starting_structure": "a calculated one from the Alexandria database"}, "values": {"sites": {"La": {"Vzz_1e21_V_per_m2": -2.64, "asymmetry": 0.43, "isotope": "139La", "quadrupole_coupling_size_MHz": 13.2, "highest_NQR_line_MHz": 2.77}, "Au1": {"Vzz_1e21_V_per_m2": 36.9, "asymmetry": 0.14, "Vzz_axis": "along a", "isotope": "197Au", "quadrupole_coupling_size_MHz": 489, "highest_NQR_line_MHz": 245}, "Au2": {"Vzz_1e21_V_per_m2": 10.1, "asymmetry": 0.76, "Vzz_axis": "along a", "isotope": "197Au", "quadrupole_coupling_size_MHz": 133, "highest_NQR_line_MHz": 72.7}, "Zn": {"Vzz_1e21_V_per_m2": 3.85, "asymmetry": 0.21, "isotope": "67Zn", "quadrupole_coupling_size_MHz": 11.4, "highest_NQR_line_MHz": 3.38}}}, "ground_state": {"method": "r²SCAN", "program": "dft", "energy_above_hull_meV_per_atom": 37, "magnetic_order": "none"}, "notes_on_the_results": {"notes": ["By Löwdin's projections in the DFT code, Au1's d orbitals hold 9.65 electrons, and dxy + dx²−y² − (dxz + dyz)/2 − dz² is −0.01, with z along the axis of Vzz; Au2's d orbitals hold 9.73 electrons, and dxy + dx²−y² − (dxz + dyz)/2 − dz² is −0.02, with z along the axis of Vzz. These counts move charge from anions to cations, so they compare only between sites with like neighbours, and to about 0.03 electron. A positive imbalance makes Vzz more positive, but uneven p orbitals, which aren't counted, often outweigh it.", "The gradient at Au1 and Au2 is less sure than the known error says. Those of linear gold(I) were 11 to 38% too small, and those of square-planar gold(III) up to 1.9 mm/s off, most of all where the measured one is near zero.", "At La and Zn, a coarser mesh of k-points may change the gradient by up to a quarter, or by 0.04 × 10²¹ V/m² where it is small.", "The remaining notes are on the crystal's structure and ground state.", "The crystal lies 37 meV per atom above another structure of this formula, one built by analogy with a form of PrAu₂Zn, in space group Pnma."]}, "run_times": {"this_property": ["r²SCAN single point with electric field gradients (8 atoms, 2,400 k-points): 4.8 min on 4 vCPUs (Intel Xeon).", "r²SCAN single point with electric field gradients on a coarser k-mesh as a check (8 atoms, 1,188 k-points): 86 s on 4 vCPUs (Intel Xeon).", "r²SCAN single point (8 atoms, 560 k-points): 58 s on 4 vCPUs (Intel Xeon).", "Together these used 29 vCPU-minutes."]}}